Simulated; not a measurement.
{"formula": "CeTiF6", "space_group": "Immm", "property": "magnetic ordering temperature, exchange couplings and magnons", "method": {"name": "r²SCAN+U (U = 1 eV on Ce and 1.4 eV on Ti) fit to collinear orders' energies, with a classical Monte Carlo", "program": "The DFT code and UppASD 6.0.2", "known_error": "On oxides and fluorides with a U it was mostly too low, and came within a quarter of the measured ordering temperature for 7 of 9 in our first test but only 1 of 11 in a second, where it gave 0.1 to 2 times the measured one, and it was far too high for a ferromagnetic iodide."}, "notes": ["These values belong to the calculated collinear order, which may well not be the real one, and another order would have others.", "The couplings are from the energies of collinear orders, with the relaxed crystal held. 15 runs were made, in cells of up to 32 atoms. The k-meshes have 16 to 64 points.", "The Curie–Weiss temperature is much rougher than an ordering temperature, and can have the wrong sign where couplings compete.", "With the same couplings, quantum spins S would have mean-field and Curie–Weiss temperatures (S + 1)/S times as large as these classical ones.", "With a U the couplings and magnons may still be too strong. Classical spins order too low, which can hide that in the temperature.", "The remaining notes are on the crystal's structure and ground state.", "An order of f orbitals can distort a crystal far more here than it really does.", "In our tests on five chlorides and bromides, the gap in r²SCAN with a U was up to 1.5 eV too narrow. We have tested no fluoride, whose gap may be several eV too narrow.", "r²SCAN+U can choose the wrong magnetic order, or give one to a crystal that really has none."], "caution": "Some of these results are doubtful; see the notes after them.", "structure": {"cell": {"a": 5.983, "b": 6.129, "c": 8.584}, "sites": [["Ce", "2a", 0, 0, 0], ["Ti", "2c", 0.5, 0.5, 0], ["F", "4i", 0, 0, 0.2669], ["F", "8n", 0.2732, 0.2677, 0]], "relaxed_in": "r²SCAN+U (U = 1 eV on Ce and 1.4 eV on Ti)", "starting_structure": "a calculated one, made by putting other elements into a structure from the Materials Project or the Crystallography Open Database and relaxing it with the learned potential PET-OMat"}, "values": {"curie_temperature_K": null}, "ground_state": {"method": "r²SCAN+U", "program": "dft", "energy_above_hull_meV_per_atom": 80, "magnetic_order": "ferromagnetic", "kind_of_order_is_decided_in_this_method": false}, "notes_on_the_results": {"notes": ["Because of the f moments of Ce, none of the figures below is given as a value.", "They are fitted to E = −Σ J e·e over pairs of unit vectors, so a positive J favours parallel spins. There are 7 couplings, out to 6.1 Å, which take in those of longer bonds. Of the couplings, 3 are too small to tell from none, and taken as none. The fit has no separate term for one bond within that reach, at 6.13 Å, so its coupling is either missing or taken in by others. The fit misses the energies by 0.00 meV per spin, where those energies span 1.1 meV per spin. The spins are Ce 1.0 and Ti 1.0 μB, by the orders' net moments. Spin–orbit coupling is left out, and the functional describes the f moments of Ce badly, so what follows may be far from the truth.", "The chief couplings in meV, each with the first atom's number of such neighbours: Ce–Ti +0.34 (2 at 4.29 Å), +0.11 (4 at 4.29 Å); Ti–Ti −0.01 (2 at 5.98 Å), −0.02 (8 at 6.06 Å).", "All of one atom's couplings add up to: Ce +1.13, Ti +0.94 meV.", "In the model this order is stable against every small turn, so no spiral, canting or other order lies lower.", "In a classical Monte Carlo (UppASD) it orders at 2.5 K, against 4.0 K in mean field. The Curie–Weiss temperature is +4.0 K for these classical spins.", "Magnons, by UppASD's linear spin-wave theory without anisotropy: their band is 4.5 meV wide, and the stiffness D of ħω = Dq² is 4.8 meV Å², the geometric mean of three principal values that run from 3.0 to 11. That is an exchange stiffness A of 0.02 pJ/m.", "The remaining notes are on the crystal's structure and ground state.", "The crystal's relaxation began in space group Fm-3m with 8 atoms in the primitive cell, and didn't keep that symmetry.", "The magnetic order is undecided, since the lowest states are too close to rank with confidence.", "The gap depends on the order: in r²SCAN+U and on the same k-points, another state, with opposed spins and no net moment, has a gap that is 0.09 eV wider."]}, "run_times": {"this_property": ["r²SCAN+U single point, 13 runs (spin-polarised): from 28 s (8 atoms, 4×4×4 k-mesh) to 1.9 min (16 atoms, 32 k-points) on 4 vCPUs (Intel Xeon), summing to 16 min.", "r²SCAN+U single point, 2 runs (32 atoms, 16 k-points, spin-polarised): 40 to 71 s each on 16 vCPUs (Intel Xeon).", "UppASD, classical Heisenberg Monte Carlo temperature scan with the model's ground state and spin waves (2 spins and 11 couplings per cell, supercells of some thousands of spins): 21 s on 16 vCPUs (AMD EPYC).", "Together these used 99 vCPU-minutes."]}}